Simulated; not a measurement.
{"conductor": "Ta (bcc)", "boundary": "Σ73 (1 1 12)[1-10] symmetric tilt boundary", "disorientation_deg": 13.4, "series": ["The resistance of grain boundaries in Ta (bcc): symmetric tilt about [1-10]", "The resistance of the Σ73 (1 1 12)[1-10] symmetric tilt boundary in cubic conductors"], "method": "Landauer transmission at zero bias between two semi-infinite perfect crystals, from plane-wave PAW DFT in our DFT code, in r²SCAN, PBEsol, LAK (the meta-GGA of Lebeda, Aschebrock and Kümmel) and PBEsol+SOC (with spin–orbit coupling), all on one structure. The junction's potential comes from a slab of 202 atoms, with about 15 Å or more of each crystal, k-points that span 38 Å or more, a Gaussian smearing of 0.1 eV and no search for lower electronic states. Each crystal's potential comes from a bulk run of its own. The plane waves fade out smoothly around 330 eV in r²SCAN, 300 eV in PBEsol, 570 eV in LAK and 300 eV in PBEsol+SOC. The conductance per area, G, is averaged over the electrons' energies at 300 K, with the atoms at rest, and is summed over 407 inequivalent k-points in r²SCAN, which the program refined. With G₁ and G₂ the perfect crystals' ballistic conductances, the specific resistance is 1/G − (1/G₁ + 1/G₂)/2, a formula that takes the arriving electrons' directions to be randomised. 1 fΩ m² is 10⁻¹⁵ Ω m². In r²SCAN, PBEsol, LAK and PBEsol+SOC we left out the program's second self-consistent run, at 300 K and on refined k-points.", "structure_found_by": "The clean boundary is flat, ordered and at 0 K. 13,819 trials on interatomic potentials, ranked by the learned potential PET-MAD, proposed its forms. r²SCAN relaxed the best in a periodic bicrystal, whose boundaries are about 13 Å apart, and this is the lowest that ended soundly, or the simplest that ties with it. It was then set between two perfect crystals at r²SCAN's lattice, which were held at the offset of that bicrystal's grains, and r²SCAN relaxed the 25 Å between them again, in a slab with about 7 Å or more of each.", "tests": "On 15 ordered grain boundaries in 11 conductors, 25 Å of each crystal in the slab changed the resistance by at most 0.5%. Relaxing a region about 10 Å thicker around each of those boundaries changed its resistance by at most 2%. As a second code, SIESTA with TBtrans repeated 200 of our smaller ordered boundaries in PBEsol, on the same structures and by the same formula. Of those, 95 had a guest, and 183 were drawn at random. It gave no result on 2 more. Our DFT code's whole resistance differed from SIESTA's by a median 1.3%, and by at most 20%.", "lab_check": "This method missed its lab check. As a share of what measured polycrystals show for each boundary crossed, which is itself uncertain by up to twofold, the median resistance of clean coincidence boundaries was about 90% in Al, 20% in Cu and 20% in Ni. Against less certain measurements it was about 50% in Au and 80% in Mo. Aluminium's coherent twin resisted 9 times as much as in its one measurement, in each of two programs. Earlier studies by this method missed too, as real boundaries in bulk metals resisted more than the calculated ones.", "results": {"r²SCAN": {"specific_resistance_fOhm_m2": 0.523, "conductance_per_fOhm_m2": 0.9198, "perfect_crystal's_ballistic_conductance_per_fOhm_m2": 1.77, "percent_of_channels_reflected": 48.1, "program's_estimate_of_the_k_sum's_error_in_the_conductance_percent": 0.8}, "PBEsol": {"specific_resistance_fOhm_m2": 0.489, "conductance_per_fOhm_m2": 0.9622, "perfect_crystal's_ballistic_conductance_per_fOhm_m2": 1.82, "percent_of_channels_reflected": 47.0, "program's_estimate_of_the_k_sum's_error_in_the_conductance_percent": 0.7}, "LAK": {"specific_resistance_fOhm_m2": 0.568, "conductance_per_fOhm_m2": 0.8623, "perfect_crystal's_ballistic_conductance_per_fOhm_m2": 1.69, "percent_of_channels_reflected": 49.0, "program's_estimate_of_the_k_sum's_error_in_the_conductance_percent": 0.8}, "PBEsol+SOC": {"specific_resistance_fOhm_m2": 0.497, "conductance_per_fOhm_m2": 0.9521, "perfect_crystal's_ballistic_conductance_per_fOhm_m2": 1.81, "percent_of_channels_reflected": 47.3, "program's_estimate_of_the_k_sum's_error_in_the_conductance_percent": 0.7}}, "range_across_methods_as_percent_of_their_mean": 15.3, "resistivity_that_one_such_boundary_across_a_line_every_10_nm_would_add_uOhm_cm": {"r²SCAN": 5.23, "PBEsol": 4.89, "LAK": 5.68, "PBEsol+SOC": 4.97}, "copper_calculated_likewise": {"boundary": "Σ5 (210)[001] symmetric tilt boundary", "specific_resistance_fOhm_m2": {"r²SCAN": 0.142, "PBEsol": 0.14, "LAK": 0.146}, "this_boundary's_over_that": {"r²SCAN": 3.7, "PBEsol": 3.5, "LAK": 3.9}}, "the_boundary": {"about": "In r²SCAN, for the clean boundary in the periodic bicrystal. A bond joins atoms within 3.99 Å. An atom is disturbed if its neighbours lie, as a root mean square, over a tenth of the shortest bond from their places in either grain.", "lattice_constants_A": [3.305, 3.305, 3.305], "energy_J_m2": 0.966, "excess_volume_A3_per_A2": 0.05, "repeat's_area_A2": 66.0, "the_boundary's_plane_is": "no mirror or glide plane", "disturbed_atoms_per_nm2": 28.8, "net_bonds_missing_per_nm2": 0.0, "shortest_distances_A": {"bicrystal": {"Ta–Ta": 2.6}, "bulk": {"Ta–Ta": 2.86}}}, "its_electrons": {"method": "r²SCAN", "percent_reflected_at_0.15_eV_below_the_Fermi_level_at_it_and_0.15_eV_above": [49, 48, 47], "least_and_most_Bader_charge_e": {"between_the_crystals": {"Ta": [-0.15, 0.05]}, "in_the_lower_crystal": {"Ta": -0.01}}}, "structure": {"repeat_in_the_plane_A": [[4.6737, 0.0, 0.0], [-2.3369, 14.1182, 0.0]], "lower_crystal": {"fills_the_heights_below_A": 0.662, "vectors_A": [[-4.6737, 0.0, 0.0], [-2.3369, -14.1182, 0.0], [2.3369, 2.3208, 0.2735]], "atoms_A": [["Ta", -1.753, 11.773, 6.542]]}, "atoms_between_A": [["Ta", 2.924, 5.392, 0.793], ["Ta", 0.588, 7.713, 1.067], ["Ta", 2.92, 10.029, 1.337], ["Ta", 0.58, 12.358, 1.617], ["Ta", 0.58, 0.557, 1.892], ["Ta", 2.923, 2.877, 2.164], ["Ta", 0.593, 5.203, 2.436], ["Ta", 2.929, 7.523, 2.705], ["Ta", 0.583, 9.841, 2.981], ["Ta", -1.763, 12.163, 3.248], ["Ta", 2.913, 0.367, 3.538], ["Ta", 0.589, 2.686, 3.812], ["Ta", 2.939, 5.008, 4.074], ["Ta", 0.602, 7.329, 4.354], ["Ta", 2.92, 9.651, 4.633], ["Ta", 0.56, 11.969, 4.894], ["Ta", 0.563, 0.169, 5.176], ["Ta", 2.923, 2.499, 5.458], ["Ta", 0.623, 4.816, 5.716], ["Ta", 2.96, 7.132, 5.995], ["Ta", 0.591, 9.463, 6.278], ["Ta", -1.805, 11.777, 6.542], ["Ta", 0.526, 14.092, 6.813], ["Ta", 0.569, 2.31, 7.098], ["Ta", 2.999, 4.624, 7.369], ["Ta", 0.678, 6.932, 7.628], ["Ta", 2.96, 9.278, 7.914], ["Ta", 0.481, 11.588, 8.197], ["Ta", -1.889, 13.888, 8.44], ["Ta", 2.852, 2.129, 8.729], ["Ta", 0.731, 4.439, 9.035], ["Ta", 3.126, 6.727, 9.256], ["Ta", 0.704, 9.101, 9.536], ["Ta", 2.725, 11.41, 9.884], ["Ta", 0.312, 13.685, 10.07], ["Ta", 0.403, 1.954, 10.334], ["Ta", 3.195, 4.266, 10.751], ["Ta", 0.936, 6.539, 10.89], ["Ta", -1.477, 8.916, 11.123], ["Ta", 0.22, 11.26, 11.632], ["Ta", -2.18, 13.531, 11.717], ["Ta", 2.536, 1.748, 11.891], ["Ta", 1.072, 4.171, 12.527], ["Ta", 3.437, 6.433, 12.56], ["Ta", 1.084, 8.723, 12.647], ["Ta", -0.021, 1.641, 13.388], ["Ta", -0.017, 13.483, 13.413], ["Ta", 2.315, 11.224, 13.421], ["Ta", -1.036, 8.753, 14.137], ["Ta", 1.276, 6.447, 14.264], ["Ta", 3.659, 4.18, 14.319], ["Ta", 2.091, 1.796, 14.896], ["Ta", 2.151, 13.557, 15.099], ["Ta", -0.257, 11.286, 15.206], ["Ta", 1.52, 8.959, 15.675], ["Ta", -0.901, 6.576, 15.924], ["Ta", 1.518, 4.304, 16.085], ["Ta", 4.242, 1.994, 16.467], ["Ta", -0.338, 13.729, 16.739], ["Ta", 1.928, 11.448, 16.941], ["Ta", -0.679, 9.14, 17.27], ["Ta", 1.579, 6.774, 17.556], ["Ta", -0.709, 4.48, 17.786], ["Ta", 1.809, 2.169, 18.079], ["Ta", 1.872, 13.935, 18.368], ["Ta", -0.49, 11.63, 18.618], ["Ta", 1.726, 9.32, 18.896], ["Ta", -0.66, 6.978, 19.184], ["Ta", 1.687, 4.667, 19.445], ["Ta", 4.102, 2.353, 19.712], ["Ta", 1.803, 0.018, 19.999], ["Ta", 1.801, 11.824, 20.271], ["Ta", -0.586, 9.507, 20.535], ["Ta", 1.723, 7.178, 20.818], ["Ta", -0.614, 4.862, 21.095], ["Ta", 1.751, 2.54, 21.355], ["Ta", 4.111, 0.216, 21.636], ["Ta", -0.562, 12.017, 21.92], ["Ta", 1.756, 9.697, 22.181], ["Ta", -0.596, 7.375, 22.456], ["Ta", 1.74, 5.054, 22.739], ["Ta", 4.086, 2.732, 22.998], ["Ta", 1.762, 0.414, 23.282], ["Ta", 1.763, 12.211, 23.565], ["Ta", -0.582, 9.887, 23.833], ["Ta", 1.747, 7.574, 24.099], ["Ta", -0.589, 5.248, 24.379], ["Ta", 1.751, 2.921, 24.647], ["Ta", 4.094, 0.611, 24.919], ["Ta", -0.58, 12.4, 25.201], ["Ta", 1.754, 10.08, 25.473], ["Ta", -0.587, 7.762, 25.745]], "upper_crystal": {"fills_the_heights_above_A": 25.877, "vectors_A": [[4.6737, 0.0, 0.0], [2.3369, 14.1182, 0.0], [-2.3369, -2.3208, 0.2735]], "atoms_A": [["Ta", 4.09, 2.345, 19.723]]}}, "run_times": ["r²SCAN relaxation between two leads, in our DFT code (144 atoms): 24 s on one H100.", "r²SCAN transmission in our DFT code (202 atoms): 643 s on one H100.", "PBEsol transmission in our DFT code (202 atoms): 739 s on one H100.", "LAK transmission in our DFT code (202 atoms): 611 s on one H100.", "PBEsol+SOC transmission in our DFT code (202 atoms): 4,359 s on one H100."]}